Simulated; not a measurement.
{"formula": "BaCu2F8", "space_group": "C2", "property": "band gap", "method": {"name": "HSE06, without phonons or spin–orbit coupling, but for the values that name the coupling", "program": "dft", "known_error": "In our one test on a compound with trivalent Cu, Ag or Au, the mixed-valent AgO, HSE06's gap was a few tenths of an eV narrower than the measured one, though it often overstates other metals' gaps between d levels."}, "notes": ["If this gap lies between the filled and the empty d levels of Cu, HSE06 may overstate it, since in pyrite it sets such levels over 1 eV farther apart than GW does (Zhang and Jiang, 2021, Front. Chem. 9, 747972).", "HSE06's band edges were sought on its k-mesh, at points where the ground state's bands lie at or near their edges, and where its own levels pointed to a narrower gap. So a place that symmetry doesn't fix is usually taken from those bands, and is only rough.", "Coordinates of k are in the reciprocal axes of the conventional cell."], "structure": {"cell": {"a": 12.422, "b": 5.166, "c": 5.544, "beta": 112.14}, "sites": [["Ba", "2a", 0, 0, 0], ["Cu", "4c", 0.2479, 0.0694, 0.7447], ["F", "4c", 0.1072, 0.1801, 0.6924], ["F", "4c", 0.1096, 0.4564, 0.1944], ["F", "4c", 0.1922, 0.9054, 0.4419], ["F", "4c", 0.1947, 0.7482, 0.9613]], "relaxed_in": "r²SCAN", "starting_structure": "a calculated one from the Alexandria database"}, "values": {"band_gap_eV": 3.42, "gap_type": "indirect", "valence_top_at": "zone-boundary point k = (1, 0, 0)", "conduction_bottom_at": "near k = (0.21, 0, −0.45)", "least_direct_gap_eV": 3.55, "least_direct_gap_at": "Γ", "band_gap_with_spin_orbit_eV": 3.41}, "ground_state": {"method": "r²SCAN", "program": "dft", "energy_above_hull_meV_per_atom": 64, "band_gap_eV": 1.26, "magnetic_order": "none"}, "notes_on_the_results": {"notes": ["The gap with spin–orbit coupling is HSE06's, less the 0.01 eV that the coupling takes from the gap in r²SCAN on this structure.", "In hindsight, the test on AgO probably shows no error of HSE06's."]}, "run_times": {"this_property": ["HSE06 single point with band energies (11 atoms, 100 k-points, bands at 7 k-points): 39 s on 16 vCPUs (AMD EPYC).", "r²SCAN+SOC single point with band energies (11 atoms, 60 k-points, with a search for the band edges over many further k-points): 33 s on 16 vCPUs (AMD EPYC).", "Together these used 19 vCPU-minutes.", "Of these, the runs added for a study of the band edges with spin–orbit coupling (methods run: r²SCAN+SOC) used 8.8 vCPU-minutes.", "A calculation may also rest on runs that weren't added for it."]}}